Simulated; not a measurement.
{"formula": "Ag2MgGaF7", "space_group": "Imma", "property": "lattice thermal conductivity", "of": {"temperature_K": 300}, "method": {"name": "harmonic phonons by finite displacements in r²SCAN", "program": "Our DFT code for the forces and phonopy 4.13 for the interpolation, with our own scripts for the force constants and sums", "known_error": "In our tests of r²SCAN, 11 of 136 crystals with a measured structure had an imaginary mode, and in 7 crystals whose lowest mode was at 20i to 73i cm⁻¹, VASP's lay within 9 cm⁻¹ of it."}, "notes": ["Wavevectors q are in the reciprocal axes of the conventional cell.", "The remaining notes are on the crystal's structure and ground state.", "r²SCAN puts Cu's and Ag's filled d levels too high, so such a compound's gap is typically 1 to 2 eV too narrow, and can close."], "caution": "Some of these results are doubtful; see the notes after them.", "structure": {"cell": {"a": 7.255, "b": 10.188, "c": 7.671}, "sites": [["Ag", "4a", 0, 0, 0], ["Ag", "4c", 0.25, 0.25, 0.25], ["Mg", "4d", 0.25, 0.25, 0.75], ["Ga", "4b", 0, 0, 0.5], ["F", "4e", 0, 0.25, 0.8454], ["F", "8h", 0, 0.0919, 0.2831], ["F", "16j", 0.1882, 0.1141, 0.5744]], "relaxed_in": "r²SCAN", "starting_structure": "a calculated one from the Materials Cloud three-dimensional crystals database, as copied in the data set Massive Atomic Diversity"}, "values": {"conductivity_W_per_m_K": null}, "ground_state": {"method": "r²SCAN", "program": "our DFT code", "energy_above_hull_meV_per_atom": 0, "magnetic_order": "none"}, "notes_on_the_results": {"notes": ["No conductivity was calculated, since the Boltzmann equation needs every phonon to be real.", "There are imaginary modes at 5 of the 5 wavevectors that were calculated. The lowest calculated mode is 18i cm⁻¹ at q = (1/2, 0, 1/2). It has 53% of its kinetic energy on Ag and 46% on F. F moves furthest. So the crystal would probably distort at 0 K, unless zero-point motion prevents it. Heat can make such a structure stable, which harmonic phonons can't show."]}, "run_times": {"this_property": ["Our DFT code, r²SCAN single point (22 atoms, 128 k-points): 30 s on 4 vCPUs (AMD EPYC).", "Our DFT code, r²SCAN single point, 92 runs: from 18 s (22 atoms, 128 k-points) to 60 s (44 atoms, 64 k-points) on 16 vCPUs (AMD EPYC), summing to 61 min.", "Our DFT code, r²SCAN DFPT permittivity and Born charges with their ground state (22 atoms, 72 k-points, further k-points of its own for the field's response): 45 s on 16 vCPUs (AMD EPYC).", "phonopy, phonon spectrum and thermal properties from given force constants (22 atoms): 25 s on 4 vCPUs (Intel Xeon).", "phonopy, phonon density of states from given force constants (22 atoms): 9 s on 4 vCPUs (Intel Xeon).", "Together these used 17 vCPU-hours."]}}